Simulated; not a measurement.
{"formula": "MnRhGa2", "space_group": "P4/mmm", "property": "Bader charges", "method": {"name": "r²SCAN, with Bader's analysis of the density", "program": "our DFT code", "known_error": "In our tests on over 100 crystals, our DFT code's and VASP's mean charges of an element differed by 0.01 e in the median, and by about 0.3 e at most, in perchlorates, where our DFT code's match a calculation with all the electrons."}, "notes": ["A Bader charge is not an oxidation state: in a salt it's usually smaller, and in an alloy it also counts how the atoms share the space.", "Our own script averages the atoms' charges, and gives any maximum of the density on a bond between two like atoms of a non-metal or metalloid to those atoms.", "Electrons between the atoms, as in an electride, count as an atom's unless the density has a maximum there.", "The remaining notes are on the crystal's structure and ground state.", "r²SCAN can give a metal moments that are too large, or that the real one lacks, and can choose the wrong order."], "structure": {"cell": {"a": 2.893, "c": 6.579}, "sites": [["Mn", "1a", 0, 0, 0], ["Rh", "1b", 0, 0, 0.5], ["Ga", "2h", 0.5, 0.5, 0.2586]], "relaxed_in": "r²SCAN", "starting_structure": "a calculated one from the Alexandria database"}, "values": {"mean_charges_e": {"Mn": 0.27, "Rh": -0.7, "Ga": 0.22}, "mean_basin_volumes_Å3": {"Mn": 12.8, "Rh": 16.3, "Ga": 13.0}}, "ground_state": {"method": "r²SCAN", "program": "our DFT code", "energy_above_hull_meV_per_atom": 66, "magnetic_order": "ferromagnetic"}, "run_times": {"this_property": ["Our DFT code, r²SCAN single point with Bader charges (4 atoms, 4,096 k-points, spin-polarised): 89 s on 4 vCPUs (AMD EPYC)."]}}